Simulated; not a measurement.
{"formula": "BaVMo2O8", "space_group": "P-3m1", "property": "orbital make-up of the electronic states", "method": {"name": "r²SCAN+U (U = 1 eV on V and 2.7 eV on Mo), with Löwdin's projections of the states", "program": "our DFT code", "known_error": "In our tests on eleven compounds of Cr to Ni, VASP's U, which acts on other orbitals than our DFT code's, gave the d states 1 to 9 points more of the valence edge, in one made the lowest empty state another band's, and moved the d states' centre up by up to 0.4 eV and the anion's p down by up to 0.6 in the five where those were compared, while another choice of orbitals often changes a share by 10 to 60% of itself."}, "notes": ["Our DFT code projects the states on free atoms' orbitals, made orthogonal by Löwdin's method, and our own script averages over energy, so counts and shares are approximate.", "A shell's centre is the mean energy of the middle 80% of its filled states, over all its element's atoms, and its marks are the means around their 10% and 90% points. Its count includes its share of the bonds, so a formally empty shell has one too.", "What a shell has below the lowest energy that is counted, as in the 2s bands of N, O and F, is left out, so its count can be short.", "Energies are from the valence-band top, and states are counted down to −12 eV, or −17 for Ba 5p. A shell may have gaps between its marks, so its centre is a mean and needn't be a level. Weight in a distant band can pull a mark far out, and the centre too.", "The U lowers the filled states of the shell that it acts on and raises the empty ones, so these figures depend on its size.", "The shares of the highest filled and the lowest empty state are means over any states that are degenerate with them. Those within 0.3 eV can differ, since a flatter band nearby can outweigh that state.", "The rest of the states lies in shells that aren't named, such as most elements' outer s, or in no orbital, as between the atoms. Most metals' empty p shells aren't projected on, so their neighbours' counts and shares take in part of that weight.", "The empty d shell of Ba is projected on for the shares, and not for the counts.", "The d shell of Ba is wide enough to take in part of the neighbours' states, so its weight in the filled states can be too high.", "These states are calculated without spin–orbit coupling, which would split Ba 5p.", "The remaining notes are on the crystal's structure and ground state.", "In our tests on oxides, the gap in r²SCAN with a U missed measured ones by 0.5 eV on average, and was about as often too wide as too narrow.", "r²SCAN+U can choose the wrong magnetic order, or give one to a crystal that really has none."], "caution": "The crystal's structure or ground state is in some doubt; see the notes after the results.", "structure": {"cell": {"a": 5.741, "c": 7.104}, "sites": [["Ba", "1a", 0, 0, 0], ["V", "1b", 0, 0, 0.5], ["Mo", "2d", "1/3", "2/3", 0.2471], ["O", "2d", "1/3", "2/3", 0], ["O", "6i", 0.1626, 0.8374, 0.3218]], "relaxed_in": "r²SCAN+U (U = 1 eV on V and 2.7 eV on Mo)", "starting_structure": "a calculated one from the Alexandria database"}, "values": {"filled_shells": {"Ba 5p": {"electrons_per_atom": 5.9, "centre_eV": -13.57, "lower_mark_eV": -13.7, "upper_mark_eV": -12.9}, "V 3d": {"electrons_per_atom": 3.3, "centre_eV": -1.58, "lower_mark_eV": -6.5, "upper_mark_eV": -0.1}, "Mo 4d": {"electrons_per_atom": 3.4, "centre_eV": -6.73, "lower_mark_eV": -7.4, "upper_mark_eV": -4.9}, "O 2p": {"electrons_per_atom": 4.8, "centre_eV": -5.2, "lower_mark_eV": -7.1, "upper_mark_eV": -3.8}}, "shares_within_0.3_eV_of_the_valence_band_top_percent": {"V 3d": 81, "O 2p": 12, "Mo 4d": 5, "Ba 5d": 1, "the rest": 1}, "shares_within_0.3_eV_of_the_conduction_band_bottom_percent": {"Mo 4d": 54, "O 2p": 34, "V 3d": 5, "Ba 5d": 1, "the rest": 6}, "shares_of_the_highest_filled_state_percent": {"V 3d": 83, "O 2p": 14, "Mo 4d": 2, "the rest": 1}, "shares_of_the_lowest_empty_state_percent": {"Mo 4d": 54, "O 2p": 33, "Ba 5d": 2, "the rest": 11}, "other_spins_edge_below_the_valence_band_top_eV": 3.44, "other_spins_edge_above_the_conduction_band_bottom_eV": 0.1, "top_and_bottom_have_opposite_spins": false}, "ground_state": {"method": "r²SCAN+U", "program": "our DFT code", "energy_above_hull_meV_per_atom": 93, "magnetic_order": "ferromagnetic", "kind_of_order_is_decided_in_this_method": false}, "notes_on_the_results": {"notes": ["The highest energy at which Ba 5p holds most of the states is −13.42 eV, and the next band begins 5.45 eV above that.", "The remaining notes are on the crystal's structure and ground state.", "The magnetic order is undecided, since the lowest states are too close to rank with confidence.", "The gap depends on the order: in r²SCAN+U and on the same k-points, another state, with opposed spins and no net moment, has a gap that is 0.12 eV wider."]}, "run_times": {"this_property": ["Our DFT code, r²SCAN+U single point with density of states, 2 runs (12 atoms, 100 k-points, 968-point k-mesh for the density of states, spin-polarised): 29 to 30 s each on 16 vCPUs (AMD EPYC).", "Of these, the runs added for the analysis of the shells (methods run: r²SCAN+U) used 7.7 vCPU-minutes.", "Of these, the runs added for the analysis of the band edges (methods run: r²SCAN+U) used 8.0 vCPU-minutes.", "A calculation may also rest on runs that weren't added for it."]}}